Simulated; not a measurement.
{"material": "amorphous Sc₂O₃", "defect": "interstitial Cl", "method": "These results are calculated by density functional theory, in the hybrid HSE06 unless a key names another functional. The film is modelled by 6 periodic cells, with no surface, which were chosen from 11 for a low energy and a wide gap. First the learned potential PET-MAD-S 1.6 quenched them from the melt at about 300 K/ps, with springs to keep hot anions from pairing. r²SCAN then aged each by keeping whichever of over 100 local disturbances lowered it, and r²SCAN+rVV10 relaxed it to zero stress. Plain r²SCAN then relaxed its atoms once more. Each site is a random hollow of a cell. The film only relaxes about the defect, and isn't melted or annealed with it, so an impurity that was there during growth may be bonded otherwise. The search can move the defect by a bond or more, and to another place at each charge. Our plane-wave PAW DFT code relaxed each charge at fixed volume and spin, first in r²SCAN (500 eV) from distorted starts and from the neighbouring charges' structures, and then in HSE06 (450 eV) from the best of those, at Γ. Spin–orbit coupling and zero-point motion are left out. Charged cells have Kumagai and Oba's correction, and vertical levels that of Gake et al., both in our own code, with the film's dielectric constants from perturbation theory in r²SCAN, at Γ in one to three of its cells.", "known_error": "In our tests, mostly on vacancies, H and main-group guests in oxides and nitrides, a site's thermodynamic level in HSE06 moved by 0.05 eV in VASP at the same structures (root mean square), by 0.2 in a cell four times as large, and by 0.2 with 60% more starts, which moved a mean of six sites by 0.1. Most hardly moved, and a few by 1 eV or more. Those starts moved HSE06's vertical levels by 0.4 eV, and formation energies in both HSE06 and r²SCAN by 0.2, apart from two sites in Si₃N₄. Where we compared them, HSE06's gaps of such cells lay from about 1.5 eV under measured ones (SiO₂ and AlN) to about 1 over (Nb₂O₅), so whether a level near an edge is in a real film's gap isn't settled.", "check_against_measurements": "In HSE06, eleven vertical levels in amorphous oxides were 0.9 eV from measured absorption, photoemission and detrapping energies (root mean square), which misses our bar of 0.6, though an absorption also has the attraction that these leave out. The error in a change was 1.2 eV, against 2.1 for predicting none. HSE06's thermodynamic levels in two silicate glasses failed against redox potentials in melts: under 80% of pairs were in order, and changes were worse than predicting none. A melt compensates each charge and these cells don't, and the errors follow the defect's charge, by about 1 eV for each unit.", "definitions": "A level is the Fermi level at which two relaxed charges are equal in energy, whatever barrier lies between them. A vertical level keeps the atoms of its first charge, and has no attraction between electron and hole. Each method's edges are its own highest filled and lowest empty levels of the same cell with nothing added. They can be tail states, and they and the film's own traps can lie on the miscoordinated atoms that a fast quench leaves. U is the level at which a charge gains an electron less that at which it loses one. It is given only at sites where every carrier is on or beside the defect, so its mean needn't be the difference of the mean levels. A carrier counts as spread if under about half of it lies in a sphere of 15 atoms' volume. So small a cell can't hold a shallow, hydrogen-like state. A state with no unpaired electron is spin-restricted. Each method has its own state of each charge, which is the lowest that it found, except that one with a spread carrier has to be 0.7 eV lower to count, and one with a carrier trapped elsewhere 0.5 eV. Charges that weren't tried can be lower, as the film itself can trap further carriers. A bond is any contact within 0.45 Å of the covalent radii's sum that no third atom bridges at over 80°. Formation energies have the Fermi level at the method's own valence edge, and exchange atoms with Cl₂ molecules. They leave out what the glass itself gained, where undoing the defect shows a gain. An atom's spin or share is that in its Voronoi cell.", "charges_tried": ["+1", "0", "−1"], "site": "4 of 6", "place_angstrom": [7.24, 8.45, 4.37], "the_host_cells_atoms_by_number_of_bonds_in_r2scan": {"O": {"3": 13, "4": 43, "5": 7}, "Sc": {"5": 8, "6": 32, "7": 2}}, "structure_before_relaxing_made_from_the_r2scan_host": {"lattice_angstrom": [[11.027, -0.122, -0.189], [-0.12, 10.62, 0.17], [-0.19, 0.171, 10.776]], "positions_angstrom": {"O1": [2.89, 3.08, 10.77], "O2": [1.71, 7.63, 6.31], "O3": [9.1, 9.19, 2.52], "O4": [2.95, 7.36, 9.34], "O5": [10.65, 0.15, 7.75], "O6": [8.34, 1.77, 1.38], "O7": [5.42, 10.42, 2.35], "O8": [5.38, 1.63, 0.07], "O9": [8.6, 3.64, 9.01], "O10": [4.48, 5.34, 0.27], "O11": [9.45, 4.36, 0.92], "O12": [4.14, 10.11, 10.25], "O13": [6.62, 3.95, 1.01], "O14": [6.63, 7.41, 5.62], "O15": [5.94, 8.07, 9.3], "O16": [0.76, 5.6, 4.47], "O17": [7.19, 2.51, 3.78], "O18": [2.58, 1.16, 2.16], "O19": [5.64, 10.41, 7.6], "O20": [5.43, 2.51, 8.28], "O21": [4.78, 2.36, 5.37], "O22": [0.58, 3.05, 1.67], "O23": [3.97, 7.84, 4.57], "O24": [7.42, 6.65, 0.58], "O25": [2.36, 10.09, 7.26], "O26": [10.72, 2.45, 6.21], "O27": [9.4, 1.03, 9.89], "O28": [2.3, 2.55, 6.88], "O29": [0.96, 5.65, 10.34], "O30": [1.84, 0.39, 9.85], "O31": [2.12, 5.39, 2.17], "O32": [0.4, 8.61, 9.09], "O33": [4.26, 7.55, 1.46], "O34": [9.73, 8.74, -0.01], "O35": [9.16, 7.34, 4.22], "O36": [3.1, 5.13, 5.84], "O37": [6.96, 10.06, 10.73], "O38": [10.52, 9.24, 5.62], "O39": [3.54, 4.68, 8.58], "O40": [1.35, 8.22, 3.77], "O41": [11.09, 0.06, 1.25], "O42": [9.83, 6.76, 6.66], "O43": [10.41, 6.72, 1.72], "O44": [6.25, 4.98, 9.05], "O45": [6.51, 7.95, 2.59], "O46": [0.88, 5.03, 7.56], "O47": [1.72, 0.42, 4.64], "O48": [4.54, 7.12, 7.3], "O49": [4.6, 2.7, 2.71], "O50": [0.0, 3.03, 9.31], "O51": [5.93, 4.58, 6.08], "O52": [9.88, 0.93, 3.95], "O53": [4.34, 10.42, 4.97], "O54": [9.8, 3.81, 3.63], "O55": [8.12, 8.81, 7.96], "O56": [1.45, 8.19, 0.75], "O57": [7.37, 5.39, 3.35], "O58": [1.94, 3.0, 3.96], "O59": [8.65, 4.44, 6.41], "O60": [4.61, 5.44, 3.57], "O61": [9.11, 6.43, 9.35], "O62": [7.87, 1.87, 6.7], "O63": [7.07, 10.08, 5.03], "Sc64": [2.46, 9.35, 9.08], "Sc65": [-0.14, 10.44, 10.15], "Sc66": [5.54, 8.98, 0.95], "Sc67": [8.99, 9.73, 4.45], "Sc68": [4.95, 6.31, 5.55], "Sc69": [5.68, 6.03, 1.89], "Sc70": [2.48, 6.34, 7.51], "Sc71": [3.37, 0.88, 0.34], "Sc72": [5.64, 3.76, 4.16], "Sc73": [2.7, 3.39, 2.0], "Sc74": [1.22, 3.93, 5.71], "Sc75": [6.25, 1.68, 1.88], "Sc76": [0.05, 4.94, 2.54], "Sc77": [2.6, 6.38, 3.9], "Sc78": [10.13, 2.63, 0.06], "Sc79": [8.93, -0.09, 0.85], "Sc80": [6.15, 0.87, 5.85], "Sc81": [5.58, 9.08, 4.0], "Sc82": [7.86, 8.22, 9.87], "Sc83": [9.63, 1.86, 7.99], "Sc84": [1.66, 4.04, 9.36], "Sc85": [8.2, 3.71, 2.39], "Sc86": [0.03, 7.37, 5.23], "Sc87": [7.08, 3.67, 7.59], "Sc88": [2.77, 6.6, 0.54], "Sc89": [10.04, 8.7, 7.46], "Sc90": [0.25, 8.77, 2.19], "Sc91": [6.23, 8.53, 7.34], "Sc92": [-0.27, 7.25, 10.59], "Sc93": [9.09, 2.5, 4.99], "Sc94": [2.58, 9.24, 5.36], "Sc95": [3.46, 1.41, 4.06], "Sc96": [4.05, 3.46, 6.97], "Sc97": [4.89, 3.71, 10.18], "Sc98": [5.78, 0.57, 9.27], "Sc99": [9.92, 5.15, 7.85], "Sc100": [8.43, 7.24, 2.36], "Sc101": [8.11, 6.07, 5.29], "Sc102": [7.8, 5.11, 10.37], "Sc103": [4.82, 6.47, 9.22], "Sc104": [1.11, 0.87, 6.58], "Sc105": [0.62, 1.41, 3.02], "Cl106": [7.24, 8.45, 4.37]}}, "gap_in_hse06_ev": 5.51, "gap_in_r2scan_ev": 4.25, "levels": [{"charges": "+1/0", "above_valence_edge_in_hse06_ev": 2.41, "below_conduction_edge_in_hse06_ev": 3.11, "above_valence_edge_in_r2scan_ev": 1.51, "notes_on_hse06": ["Here the spin changes on the atoms beside the Cl, and hardly on the Cl itself."]}, {"charges": "0/−1", "above_valence_edge_in_hse06_ev": 1.17, "below_conduction_edge_in_hse06_ev": 4.35, "above_valence_edge_in_r2scan_ev": 0.47, "notes_on_hse06": ["Here the spin changes on the atoms beside the Cl, and hardly on the Cl itself."]}, {"charges": "+1/−1", "above_valence_edge_in_hse06_ev": 1.79, "below_conduction_edge_in_hse06_ev": 3.73, "above_valence_edge_in_r2scan_ev": 0.99}], "vertical_levels": [{"from_charge": "0", "to_charge": "−1", "above_valence_edge_in_hse06_ev": 2.95, "below_conduction_edge_in_hse06_ev": 2.56}], "u_by_charge_in_hse06_ev": {"0": -1.24}, "states_in_hse06": [{"charge": "+1", "unpaired_electrons": 0, "carriers": "on or beside the defect", "lowest_of_the_charges_tried_at_fermi_levels": "below 1.79 eV", "formation_energy_in_hse06_ev": -0.34, "formation_energy_in_r2scan_ev": 0.17, "correction_included_in_hse06_ev": 0.25, "bonds_of_the_added_Cl": "O at 1.63, Sc at 2.63, Sc at 2.68 Å", "new_bonds_between_anions": ["O55–Cl106 at 1.63 Å"], "other_minima": [{"uncorrected_energy_over_this_in_hse06_ev": 0.81, "unpaired_electrons": 0}], "unpaired_electrons_tried_in_either_method": [0, 2], "starts": {"HSE06": 2, "r²SCAN": 24}, "largest_force_ev_per_angstrom": 0.024, "relaxed_positions_of_atoms_that_moved_over_0.15_angstrom": {"O2": [1.5, 7.66, 6.44], "O4": [3.16, 7.47, 9.33], "O5": [10.81, 0.26, 7.7], "O9": [8.7, 3.71, 8.79], "O10": [4.68, 5.44, 0.14], "O11": [9.51, 4.16, 0.86], "O14": [6.24, 7.5, 5.4], "O15": [6.35, 7.79, 8.73], "O16": [0.81, 5.65, 4.33], "O19": [5.49, 10.43, 7.68], "O22": [0.63, 3.0, 1.83], "O23": [3.72, 7.9, 4.39], "O25": [2.09, 10.0, 7.33], "O27": [9.2, 0.96, 9.81], "O28": [2.3, 2.62, 7.34], "O29": [1.07, 5.7, 9.97], "O30": [1.81, 0.31, 10.05], "O31": [2.1, 5.3, 1.95], "O32": [0.61, 8.63, 9.33], "O33": [4.09, 7.47, 1.55], "O35": [8.96, 7.35, 4.32], "O36": [3.05, 5.02, 6.03], "O37": [6.88, 9.84, 10.72], "O38": [10.7, 9.25, 5.37], "O40": [1.19, 8.41, 3.7], "O41": [10.93, 0.22, 1.18], "O42": [10.03, 6.96, 6.75], "O48": [4.29, 7.15, 7.16], "O50": [0.07, 2.77, 9.53], "O51": [5.88, 4.72, 5.98], "O53": [4.32, 10.32, 5.13], "O55": [9.01, 8.98, 8.32], "O56": [1.52, 7.82, 1.08], "O59": [8.57, 4.67, 6.3], "Sc65": [-0.23, 10.48, 10.03], "Sc66": [5.41, 8.98, 1.04], "Sc68": [4.52, 6.26, 5.33], "Sc70": [2.35, 6.33, 7.63], "Sc74": [1.26, 4.12, 5.6], "Sc77": [2.54, 7.09, 2.93], "Sc78": [10.26, 2.35, 0.26], "Sc82": [7.93, 8.09, 9.89], "Sc84": [1.68, 3.8, 9.15], "Sc86": [-0.08, 7.3, 5.09], "Sc88": [2.85, 6.34, 0.24], "Sc89": [10.94, 8.72, 7.26], "Sc90": [0.08, 8.85, 2.08], "Sc91": [5.72, 8.55, 7.07], "Sc94": [2.36, 9.23, 5.38], "Sc99": [9.9, 5.31, 7.74], "Sc101": [7.71, 6.08, 5.17], "Sc102": [7.91, 5.01, 10.32], "Sc103": [4.95, 6.39, 9.01], "Sc104": [1.19, 1.1, 6.63], "Cl106": [8.17, 9.5, 7.02]}}, {"charge": "0", "unpaired_electrons": 1, "carriers": "on or beside the defect", "formation_energy_in_hse06_ev": 2.07, "formation_energy_in_r2scan_ev": 1.68, "bonds_of_the_added_Cl": "Sc at 2.59, Sc at 2.60, Sc at 2.62, Sc at 2.63 Å", "atoms_with_most_spin": [{"atom": "O63", "spin": 0.77, "from_the_added_atom_angstrom": 2.4, "bonds": "Sc at 2.11, Sc at 2.17, Sc at 2.34 Å"}, {"atom": "Cl106", "spin": 0.13}], "other_minima": [{"uncorrected_energy_over_this_in_hse06_ev": 0.14, "unpaired_electrons": 1}], "unpaired_electrons_tried_in_either_method": [1], "starts": {"HSE06": 2, "r²SCAN": 23}, "largest_force_ev_per_angstrom": 0.046, "relaxed_positions_of_atoms_that_moved_over_0.15_angstrom": {"O7": [4.82, 10.38, 1.79], "O12": [4.17, 10.15, 9.96], "O14": [6.72, 7.2, 5.8], "O17": [7.26, 2.71, 3.89], "O21": [4.77, 2.18, 5.37], "O23": [3.85, 7.69, 4.57], "O33": [4.18, 7.65, 1.61], "O45": [6.45, 7.99, 2.45], "O51": [5.8, 4.46, 6.1], "O53": [4.13, 10.22, 4.67], "O57": [7.49, 5.54, 3.25], "O63": [7.59, 9.88, 5.87], "Sc66": [5.44, 8.88, 0.5], "Sc67": [9.15, 9.71, 4.47], "Sc80": [6.31, 0.9, 5.91], "Sc81": [4.83, 8.91, 3.27], "Cl106": [6.82, 10.55, 3.72]}}, {"charge": "−1", "unpaired_electrons": 0, "lowest_of_the_charges_tried_at_fermi_levels": "above 1.79 eV", "formation_energy_in_hse06_ev": 3.23, "formation_energy_in_r2scan_ev": 2.15, "correction_included_in_hse06_ev": -0.09, "bonds_of_the_added_Cl": "Sc at 2.45, Sc at 2.65, Sc at 2.70, Sc at 2.84, Sc at 2.86 Å", "unpaired_electrons_tried_in_either_method": [0], "starts": {"HSE06": 2, "r²SCAN": 17}, "largest_force_ev_per_angstrom": 0.009, "relaxed_positions_of_atoms_that_moved_over_0.15_angstrom": {"O6": [8.44, 1.94, 1.3], "O7": [4.49, 10.15, 1.76], "O12": [4.16, 10.17, 9.91], "O14": [6.79, 7.07, 5.91], "O17": [7.27, 2.78, 3.82], "O21": [4.75, 2.19, 5.34], "O30": [1.84, 0.27, 9.97], "O51": [5.78, 4.44, 6.11], "O53": [4.3, 10.28, 4.74], "O55": [8.24, 8.83, 8.11], "O57": [7.54, 5.58, 3.27], "O63": [7.35, 9.76, 5.69], "Sc66": [5.37, 8.87, 0.47], "Sc71": [3.47, 0.75, 0.4], "Sc75": [6.32, 2.01, 1.66], "Sc80": [6.22, 0.68, 5.72], "Sc81": [4.89, 8.92, 3.27], "Sc85": [8.29, 3.87, 2.43], "Sc91": [6.49, 8.61, 7.21], "Sc98": [5.82, 0.65, 9.13], "Sc101": [8.28, 6.05, 5.25], "Cl106": [6.85, 10.7, 3.2]}}]}